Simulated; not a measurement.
{"material": "amorphous SiO₂/largely crystalline HfO₂ with an oxide layer of 50% B and 50% Sc", "family": "dipole layers between amorphous silica and largely crystalline hafnia", "design": {"dopant": "B", "codopant": "Sc", "share": 50}, "added_cations_1e14_per_cm2": {"B": 3.63, "Sc": 3.63}, "method": "Learned potentials made this structure. NEP89 quenched the two films, and PET-MAD relaxed them, and then, with every mass set to 25 u, melted the middle of the stack at 5000 K, held it at 3200 K for 4.5 ps, cooled it to 1400 K in 9 ps and then to 100 K, and relaxed it. r²SCAN at 500 eV (PAW, Γ point, dipole correction) then relaxed it for up to 12 steps, towards 0.12 eV/Å. Atoms tagged 0 stayed where the potentials put them, and those tagged 2 moved as one body. The undoped stacks' and crystalline oxides' values were calculated beforehand in the DFT code, with the same PAW files. A threshold shift is the vacuum step of a blank, which is the same stack with a layer of HfO₂, less this stack's.", "check_against_measurements": "This method missed its check: for six elements, differences between mean shifts were 0.32 V off, where 0.25 was allowed and predicting no change gives 0.44. That supports a large change's direction, and not its size. The other quantities are unchecked. No measured shift was compared for B. Measured with Sc alone, in other stacks: −0.05 V for a whole film of its oxide, with fixed charge taken out (Adachi et al., ECS Transactions 11(4), 157, 2007).", "limits": "There is no silicon channel, gate metal or fixed charge, and the layer was put at the interface by hand. The potentials have no explicit long-range electrostatics. PET-MAD's energies favour large dipoles more than r²SCAN's do, so it probably exaggerates differences between layers. The slab's free faces can set its gap. The melt's height is fixed by an assumed volume for each oxide, which the added thickness mostly repeats.", "note": "This is one small glass. Its step scatters from glass to glass by 0.6 to 1.2 V, depending on the layer, so only the mean of many is a prediction. A state's shares are as the DFT code divides it among the atoms, and another division would give other shares.", "zero_of_the_shifts": "The blank only adds HfO₂ to HfO₂, which should shift nothing, yet its vacuum step lies 0.26 ± 0.05 V from that of the stack with no layer, for an unknown cause. So the zero of these shifts is unsure by about that much, and those from the blank were mostly more negative than the measured ones. This layer's mean shift is negative from the blank and positive from the stack with no layer, so the calculation doesn't show which way it moves a threshold.", "threshold_shift_of_all_cells_V": {"mean": -0.208, "standard_error": 0.075, "cells": 126, "mean_from_the_stack_with_no_layer": 0.061}, "r2SCAN": {"vacuum_step_hafnia_less_silica_eV": -1.451, "slab_gap_eV": 4.282, "highest_filled_state_shares": {"O": 0.94, "Si": 0.0, "Hf": 0.02, "B": 0.0, "Sc": 0.03}, "lowest_empty_state_shares": {"O": 0.4, "Si": 0.0, "Hf": 0.6, "B": 0.0, "Sc": 0.0}, "threshold_shift_V": -0.194, "largest_force_left_eV_per_angstrom": 0.235, "dopants": {"B": {"effective_coordination_number": 2.44, "oxygen_bond_angstrom": 1.312, "share_of_its_oxygens_on_Si": 0.1, "share_of_its_oxygens_on_Hf": 0.4}, "Sc": {"effective_coordination_number": 4.89, "oxygen_bond_angstrom": 2.077, "share_of_its_oxygens_on_Si": 0.22, "share_of_its_oxygens_on_Hf": 0.5}}, "Si_O_Si_bridges": 46, "oxygens_on_one_Si": 4, "O_O_bonds": 0}, "structure_from_the_learned_potentials": {"cell_angstrom": [10.5, 10.5, 29.0], "elements": "O O O O O O Si Si Si O O O Si O Si Si Si Si O O O O O Si O O O Si O O Si O O O Si O O O Si O O Si O O O O O Si Si O Si O O O O O Si O O Si O Si O Si Si Si O O Si O O O O Hf Hf O Hf Hf O O Hf O O O Hf O O O O O O O Hf O Hf O O O O O Hf Hf O O O Hf Hf Hf O Hf O Hf O O O Hf O Hf O O O O O Hf O O O O O Hf O O Hf O Hf O O O Hf O O Hf Hf O B O Sc O O B B O Sc O O O O O B O Sc O O Sc", "tags": "11001100000011010001100001110101101101101100000100001011100001010101011112222112122221212122212121222122211211112112121221211112221211111111221211111111111111111111", "positions_angstrom": [[10.458, 5.458, 12.776], [3.628, 5.135, 10.936], [2.245, 6.961, 6.209], [9.739, 0.756, 5.423], [1.138, 1.077, 11.415], [7.493, 10.088, 10.053], [4.377, 3.445, 6.991], [8.325, 4.834, 6.771], [2.793, 5.748, 7.138], [3.972, 4.904, 6.359], [1.731, 2.239, 9.061], [9.006, 8.667, 5.75], [5.32, 10.274, 12.476], [4.295, 9.096, 12.83], [6.05, 4.673, 8.999], [7.972, 0.092, 11.543], [5.438, 9.182, 6.827], [8.047, 7.608, 6.548], [8.058, 1.578, 7.194], [2.946, 2.822, 11.505], [3.451, 7.647, 10.854], [2.16, 9.079, 7.96], [0.265, 2.458, 6.999], [9.608, 6.411, 8.782], [4.755, 3.789, 8.551], [7.025, 3.76, 9.883], [2.386, 5.391, 15.598], [0.594, 10.067, 11.518], [3.973, 8.956, 6.152], [8.38, 4.102, 11.989], [6.451, 1.424, 7.071], [7.626, 1.696, 11.522], [3.715, 4.477, 13.521], [10.213, 9.863, 7.63], [9.824, 4.752, 11.49], [0.362, 3.594, 10.916], [1.187, 9.284, 5.552], [5.577, 6.088, 9.659], [4.007, 3.957, 11.99], [9.506, 5.06, 7.884], [9.535, 5.881, 10.318], [3.573, 5.799, 14.517], [5.422, 9.258, 8.47], [1.712, 4.614, 7.61], [3.032, 2.526, 6.877], [6.487, 8.022, 6.421], [5.645, 2.652, 6.359], [3.975, 6.382, 9.958], [9.346, 2.083, 6.333], [3.34, 6.514, 8.45], [2.411, 8.58, 6.424], [6.914, 4.845, 7.618], [6.91, 9.865, 12.574], [8.411, 7.38, 8.157], [0.524, 9.447, 10.058], [9.501, 10.19, 11.979], [1.548, 2.482, 10.702], [0.404, 7.352, 8.553], [8.251, 6.157, 5.834], [1.647, 2.975, 7.632], [6.047, 0.08, 6.268], [3.056, 8.179, 12.362], [5.942, 1.275, 8.604], [7.129, 3.238, 11.398], [10.173, 9.781, 6.009], [5.968, 10.414, 9.51], [8.738, 3.546, 5.85], [5.086, 0.148, 10.882], [0.667, 8.96, 8.574], [5.598, 3.489, 11.983], [1.65, 9.075, 12.337], [5.043, 0.876, 13.633], [0.576, 1.231, 18.746], [2.029, 4.471, 22.045], [9.026, 4.465, 22.051], [0.278, 0.329, 21.753], [0.283, 7.054, 23.146], [7.221, 8.255, 19.358], [5.497, 9.555, 19.851], [7.28, 5.58, 21.766], [9.271, 0.23, 18.469], [7.28, 0.331, 21.76], [5.532, 5.91, 23.577], [0.262, 3.051, 21.562], [3.779, 1.801, 23.146], [2.074, 6.82, 19.701], [2.027, 0.661, 23.563], [1.623, 1.35, 16.301], [5.526, 3.099, 23.53], [2.042, 9.383, 19.827], [2.038, 8.354, 23.509], [3.796, 8.303, 21.558], [0.274, 1.802, 23.145], [8.839, 7.018, 19.346], [3.787, 7.056, 23.145], [5.672, 0.327, 15.954], [9.033, 8.352, 23.523], [9.002, 9.41, 19.974], [2.033, 5.914, 23.569], [2.021, 3.101, 23.512], [5.533, 9.716, 22.041], [0.306, 7.893, 19.462], [9.029, 0.656, 23.571], [3.782, 0.331, 21.751], [5.537, 8.352, 23.521], [7.311, 3.252, 19.448], [5.293, 0.213, 18.075], [5.532, 4.465, 22.054], [5.863, 1.937, 18.918], [3.987, 3.032, 19.402], [2.086, 4.07, 19.85], [5.388, 5.871, 17.388], [5.524, 0.656, 23.569], [3.463, 1.304, 18.515], [7.756, 1.252, 14.241], [7.277, 1.802, 23.153], [8.759, 1.815, 19.555], [9.028, 9.715, 22.044], [1.351, 3.614, 17.553], [9.036, 5.909, 23.575], [3.787, 3.052, 21.565], [8.955, 6.125, 15.893], [3.784, 5.578, 21.761], [1.969, 10.475, 17.707], [9.106, 0.79, 16.539], [5.533, 4.19, 20.036], [6.967, 4.608, 17.938], [9.02, 3.099, 23.529], [7.275, 3.049, 21.568], [2.031, 9.72, 22.038], [0.205, 9.254, 17.983], [0.279, 5.577, 21.76], [3.717, 8.088, 19.404], [4.014, 4.269, 17.79], [0.157, 3.101, 19.312], [9.053, 4.416, 19.937], [0.599, 7.44, 14.909], [7.285, 9.835, 17.928], [2.167, 5.449, 18.096], [9.413, 3.584, 17.699], [0.277, 8.302, 21.56], [7.285, 7.056, 23.152], [8.83, 5.545, 17.9], [7.286, 8.3, 21.563], [8.123, 7.234, 16.028], [8.75, 3.415, 15.019], [10.374, 2.475, 16.249], [4.924, 5.995, 15.416], [3.797, 9.406, 17.844], [8.207, 2.379, 14.58], [1.288, 8.337, 15.439], [8.114, 8.365, 15.339], [7.648, 10.23, 15.646], [7.283, 7.067, 17.19], [0.846, 3.485, 14.874], [1.993, 9.226, 15.976], [0.313, 6.242, 17.999], [4.259, 2.156, 15.465], [4.96, 1.136, 14.992], [3.606, 6.817, 17.729], [0.197, 5.407, 14.666], [3.069, 7.0, 13.503], [5.617, 7.04, 19.178], [2.587, 3.121, 15.845]]}, "structure_after_r2SCAN": {"cell_angstrom": [10.5, 10.5, 29.0], "elements": "O O O O O O Si Si Si O O O Si O Si Si Si Si O O O O O Si O O O Si O O Si O O O Si O O O Si O O Si O O O O O Si Si O Si O O O O O Si O O Si O Si O Si Si Si O O Si O O O O Hf Hf O Hf Hf O O Hf O O O Hf O O O O O O O Hf O Hf O O O O O Hf Hf O O O Hf Hf Hf O Hf O Hf O O O Hf O Hf O O O O O Hf O O O O O Hf O O Hf O Hf O O O Hf O O Hf Hf O B O Sc O O B B O Sc O O O O O B O Sc O O Sc", "tags": "11001100000011010001100001110101101101101100000100001011100001010101011112222112122221212122212121222122211211112112121221211112221211111111221211111111111111111111", "positions_angstrom": [[10.461, 5.582, 12.597], [3.6, 5.216, 10.934], [2.245, 6.961, 6.209], [9.739, 0.756, 5.423], [1.053, 1.14, 11.399], [7.433, 10.019, 10.105], [4.377, 3.445, 6.991], [8.325, 4.834, 6.771], [2.793, 5.748, 7.138], [3.972, 4.904, 6.359], [1.731, 2.239, 9.061], [9.006, 8.667, 5.75], [5.216, 10.423, 12.407], [4.291, 9.182, 12.789], [6.05, 4.673, 8.999], [7.938, 0.154, 11.523], [5.438, 9.182, 6.827], [8.047, 7.608, 6.548], [8.058, 1.578, 7.194], [2.9, 2.872, 11.447], [3.521, 7.764, 10.746], [2.16, 9.079, 7.96], [0.265, 2.458, 6.999], [9.608, 6.411, 8.782], [4.755, 3.789, 8.551], [7.046, 3.765, 9.844], [2.319, 5.604, 15.381], [0.544, 10.125, 11.487], [3.973, 8.956, 6.152], [8.345, 4.132, 11.966], [6.451, 1.424, 7.071], [7.639, 1.739, 11.383], [3.656, 4.491, 13.47], [10.213, 9.863, 7.63], [9.774, 4.774, 11.422], [0.301, 3.623, 10.833], [1.187, 9.284, 5.552], [5.586, 6.09, 9.659], [3.971, 3.99, 11.929], [9.506, 5.06, 7.884], [9.428, 5.9, 10.286], [3.529, 5.93, 14.317], [5.422, 9.258, 8.47], [1.712, 4.614, 7.61], [3.032, 2.526, 6.877], [6.487, 8.022, 6.421], [5.645, 2.652, 6.359], [3.994, 6.428, 9.936], [9.346, 2.083, 6.333], [3.34, 6.514, 8.45], [2.411, 8.58, 6.424], [6.914, 4.845, 7.618], [6.848, 10.14, 12.688], [8.411, 7.38, 8.157], [0.444, 9.489, 10.038], [9.449, 10.233, 11.994], [1.498, 2.523, 10.674], [0.404, 7.352, 8.553], [8.251, 6.157, 5.834], [1.647, 2.975, 7.632], [6.047, 0.08, 6.268], [3.065, 8.289, 12.234], [5.942, 1.275, 8.604], [7.105, 3.27, 11.362], [10.173, 9.781, 6.009], [5.952, 10.412, 9.488], [8.738, 3.546, 5.85], [5.039, 0.186, 10.81], [0.667, 8.96, 8.574], [5.564, 3.541, 11.903], [1.658, 9.164, 12.24], [4.761, 1.148, 13.348], [0.459, 1.448, 18.082], [1.937, 4.705, 21.506], [8.934, 4.699, 21.513], [0.185, 0.564, 21.215], [0.19, 7.289, 22.608], [7.159, 8.49, 18.816], [5.424, 9.791, 19.309], [7.188, 5.814, 21.228], [9.16, 0.412, 17.856], [7.188, 0.565, 21.222], [5.439, 6.145, 23.039], [0.169, 3.286, 21.024], [3.686, 2.036, 22.608], [1.979, 7.068, 19.2], [1.935, 0.896, 23.025], [1.713, 1.49, 15.754], [5.434, 3.333, 22.992], [1.942, 9.622, 19.294], [1.945, 8.589, 22.971], [3.704, 8.538, 21.019], [0.181, 2.037, 22.607], [8.789, 7.237, 18.895], [3.695, 7.291, 22.607], [5.614, 0.312, 15.457], [8.941, 8.586, 22.985], [8.92, 9.659, 19.431], [1.941, 6.149, 23.031], [1.928, 3.336, 22.974], [5.44, 9.951, 21.503], [0.227, 8.115, 18.942], [8.937, 0.891, 23.032], [3.69, 0.565, 21.213], [5.445, 8.587, 22.982], [7.197, 3.427, 18.946], [5.194, 0.432, 17.548], [5.44, 4.7, 21.515], [5.741, 2.149, 18.423], [3.88, 3.215, 18.884], [1.994, 4.308, 19.364], [5.358, 6.026, 17.071], [5.432, 0.89, 23.03], [3.359, 1.459, 18.08], [7.3, 1.984, 14.089], [7.184, 2.037, 22.615], [8.666, 2.034, 18.908], [8.936, 9.95, 21.506], [1.419, 3.716, 17.112], [8.943, 6.143, 23.036], [3.694, 3.286, 21.026], [8.784, 6.35, 15.476], [3.692, 5.813, 21.223], [1.905, 10.637, 17.192], [9.093, 0.959, 15.894], [5.425, 4.443, 19.481], [6.962, 4.749, 17.416], [8.928, 3.334, 22.99], [7.182, 3.284, 21.03], [1.938, 9.955, 21.499], [0.115, 9.443, 17.436], [0.186, 5.812, 21.222], [3.648, 8.308, 18.902], [3.949, 4.445, 17.293], [0.103, 3.286, 18.775], [8.958, 4.6, 19.398], [0.46, 7.551, 14.552], [7.224, 10.086, 17.404], [2.102, 5.659, 17.602], [9.522, 3.874, 17.136], [0.184, 8.536, 21.022], [7.192, 7.291, 22.614], [8.786, 5.749, 17.469], [7.194, 8.535, 21.024], [7.988, 7.469, 15.624], [8.927, 3.809, 14.645], [10.469, 2.587, 15.777], [4.918, 6.165, 15.107], [3.73, 9.591, 17.318], [8.068, 2.95, 14.338], [1.171, 8.458, 15.02], [7.983, 8.584, 14.914], [7.578, 10.481, 15.006], [7.178, 7.327, 16.818], [0.946, 3.632, 14.451], [1.924, 9.354, 15.478], [0.253, 6.443, 17.469], [4.414, 2.301, 15.419], [4.922, 1.301, 14.717], [3.578, 6.995, 17.318], [0.071, 5.49, 14.471], [3.018, 7.055, 13.273], [5.55, 7.257, 18.795], [2.669, 3.3, 15.454]]}, "run_times": ["melt and quench of 2 cells with the learned potential PET-MAD, 64 runs (164 atoms): 2,344 to 6,112 s each on 4 vCPUs (AMD EPYC, Intel Xeon).", "r²SCAN relaxation, 128 runs (164 atoms): 100 to 1,274 s each on 16 vCPUs (AMD EPYC, Intel Xeon).", "HSE06 single point, 4 runs (164 atoms): 484 to 896 s each on 16 vCPUs (AMD EPYC, Intel Xeon)."]}